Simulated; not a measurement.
{"formula": "NaSn2(PO4)3", "space_group": "R-3c", "property": "point defect", "of": {"defect": "Na vacancy"}, "method": {"name": "r²SCAN supercell at one k-point, searched from several starting structures in PBEsol, corrected for its size, and set against HSE06's band edges", "program": "VASP 6.6.1, with our DFT code for the band edges and the permittivity, and pydefect 0.10.1 for the correction"}, "notes": ["Charges from +1 to −1 were calculated, in a supercell of 108 atoms whose images lie 8.9 Å apart. There, at one mean-value k-point, away from Γ, VASP relaxed seven defect structures with PBEsol, and then, with r²SCAN, the best at each charge that the defect held. A relaxation stops, often at its first step in the second functional, once it is predicted to gain under 4 meV more in the first or 8 meV in the second, and that gain is counted. One that runs out of steps may have up to 50 meV left. The size correction (after Kumagai and Oba) uses a static permittivity of 6.2 to 6.7 by axis.", "The remaining notes are on the crystal's structure and ground state.", "The gap in r²SCAN is typically 20 to 30% too narrow, by our tests."], "caution": "Some of these results are doubtful; see the notes after them.", "structure": {"cell": {"a": 8.673, "c": 22.231}, "sites": [["Na", "6b", 0, 0, 0], ["Sn", "12c", 0, 0, 0.1452], ["P", "18e", 0.2926, 0, 0.25], ["O", "36f", 0.0182, 0.2053, 0.1929], ["O", "36f", 0.0222, 0.1887, 0.9146]], "relaxed_in": "r²SCAN", "starting_structure": "a calculated one from the Materials Project"}, "values": {"host_band_gap_eV": 5.36, "stable_charges": [0, -1], "transition_levels": [{"charges": "0/-1", "above_valence_band_eV": 0.2, "below_conduction_band_eV": 5.16, "kind": "probably a shallow acceptor"}], "formation_energy_with_fermi_level_at_valence_band_top_eV": {"0": 2.79, "-1": 2.99}, "formation_energy_with_fermi_level_in_mid_gap_eV": 0.31, "growth_for_these_energies": {"favours_the_defect": "most", "chemical_potentials_from_elements_at_0_K_eV": {"Na": -3.9}, "in_equilibrium_with": ["O₂ gas at 1000 K and 1 bar", "solid SnO₂ from the Materials Project", "solid SnP₂O₇ from the Materials Project"]}, "opposite_growth": {"chemical_potentials_from_elements_at_0_K_eV": {"Na": -2.26}, "in_equilibrium_with": ["solid Na₂Sn(PO₄)₂ (structure by analogy)", "solid NaSn₄(PO₄)₃ from the Materials Project"], "adds_to_formation_energy_eV": 1.64}, "unpaired_electrons": {"0": 1, "-1": 0}}, "ground_state": {"method": "r²SCAN", "program": "our DFT code", "energy_above_hull_meV_per_atom": 0, "magnetic_order": "none"}, "notes_on_the_results": {"notes": ["Aligned by the mean electrostatic potential, HSE06's valence-band top lies 0.88 eV below r²SCAN's, and its conduction-band bottom 0.28 eV above r²SCAN's, whose gap is 4.20 eV with the supercell's settings. These values leave out spin–orbit coupling, which hardly changes the ground state's gap. Unless it is said below, a deep level stays put while those edges move, so its depth changes by that edge's shift.", "At a charge of 0 the hole has a wide orbital made of the band's own states, so that hole's energy is counted from the valence-band top, and moves with it from r²SCAN to HSE06.", "At a charge of −1, its 6 nearest O (at first 2.45 Å away) move about 0.1 Å outwards. At a charge of 0, with one unpaired electron, its 6 nearest O (at first 2.45 Å away) move about 0.1 Å outwards.", "The following capture's numbers are only for information, and aren't settled, since a carrier has a wide orbital, which so small a cell confines. At a charge of 0 the defect can capture an electron from the conduction-band bottom, which frees 5.16 eV. The atoms then move, by 0.8 amu^½ Å in mass-weighted distance, and give 0.31 eV to phonons, so the emission peaks at 4.85 eV. Of that relaxation, 0.29 eV is the correction for the cell's size, mostly for the ions' polarisation beyond it. The motion and its forces are only those within the cell. They relax too little within the cell for the phonons' energy to be told from noise, but by a classical estimate the band is 0.30 eV wide at half its height at 300 K. As it came, that energy is 99 meV, for a Huang–Rhys factor of 3.2, which is only for information. The two states' parabolas cross 18.7 eV up, which is the classical barrier to capture without light. Any error in HSE06's gap passes into these energies.", "Not every starting structure settled in the search for a distortion that traps a hole at a charge of −1, so a lower state at a charge of 0 may have been missed.", "These further numbers aren't settled. At a charge of 0 the search for a trapped hole found one that is bound by 1.47 eV, but without the hole that structure relaxes in PBEsol to 0.24 eV below the counted one at −1. The distortion that traps the hole costs 1.34 eV, so that its light would peak at 2.55 eV.", "With the Fermi level at the valence-band top, the formation energy is 3.06 eV at a charge of +1. By these runs that charge is never stable, and in a larger cell the defect may not keep it.", "O₂ is taken as no richer than at 1000 K and 1 bar, and all else is at 0 K. With the Fermi level less than 2.37 eV below the conduction-band bottom its energy is below zero, so it would form until it had pushed the Fermi level back.", "The level (0/−1) is probably shallow, since nearly all of its depth is the correction for the cell's size. HSE06 often makes so wide a gap too narrow, by a few tenths of an eV or, in the widest, by over 2 eV, so levels may lie further from one edge or both than is given, and one just inside the true gap may be missed. The edges' error also passes into the formation energies of charged states, and of those with a shallow or localised carrier.", "Another form of this crystal is 1 meV per atom lower, so this one may be unstable to a distortion that this supercell can't hold."], "on_the_method": {"known_error": "This sort of defect wasn't checked systematically, but donors' levels deeper than 0.1 eV were 0.4 eV from measured ones on average, and anion vacancies' 0.6 eV; formation energies were 0.5 eV off for Schottky and Frenkel pairs, nearly all in halides, and a like calculation of neutral oxygen vacancies was 0.8 eV off."}}, "run_times": {"this_property": ["Our DFT code, r²SCAN single point (36 atoms, 25 k-points): 17 s on 4 vCPUs (Intel Xeon).", "Our DFT code, HSE06 single point (36 atoms, 16 k-points): 93 s on 16 vCPUs (Intel Xeon).", "Our DFT code, r²SCAN single point with band energies (36 atoms, 50 k-points, bands at 4 k-points): 30 s on 16 vCPUs (Intel Xeon).", "Our DFT code, r²SCAN DFPT Γ-point phonons, permittivity and Born charges with their ground state (36 atoms, 25 k-points, further k-points of its own for the field's response): 47 s on 16 vCPUs (AMD EPYC).", "pydefect, finite-size charge corrections, 17 runs: 2 to 5 s each on 4 vCPUs (AMD EPYC), summing to 51 s.", "Its runs, timed or not, include those on the perfect crystal, and any on an element, but not those behind its hull of competing phases."]}}